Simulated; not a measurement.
{"material": "amorphous Sn₈₀Hf₂₀ oxide", "nominal_atomic_percent": {"Hf": 6.67, "O": 66.67, "Sn": 26.67}, "how_its_cells_were_made": "The learned potential PET-MAD-S 1.6 cooled 6 melts of about 102 atoms (starting temperature 3400 to 3800 K) at 76 to 83 K/ps, with its pressure corrected to DFT's, to 45% of their starting temperature, and then to 300 K in a few ps. VASP, in r²SCAN+rVV10 without spin, then relaxed each glass's atoms and volume at 0 K. Springs kept the hot anions from pairing. So fast a quench leaves more disorder than a real glass has, and the composition may really crystallise or unmix.", "cell": "Number 4 of 6. One cell's values scatter about the glass's.", "atoms_in_the_cell": {"Hf": 7, "O": 68, "Sn": 27}, "structure": {"method": "A learned potential's quench, last relaxed in r²SCAN+rVV10 by our DFT code.", "cubic_cell_side_angstrom": 10.937, "positions_angstrom": {"Hf": [[3.04, 4.25, 2.27], [10.36, 4.93, 5.65], [3.59, 2.23, 10.17], [2.0, 3.62, 7.71], [2.21, 0.29, 6.3], [9.35, 8.24, 5.56], [6.57, 9.66, 4.05]], "O": [[4.09, 1.06, 6.54], [7.64, 2.94, 2.21], [0.32, 4.81, 3.95], [1.51, 7.78, 7.7], [1.52, 5.26, 6.58], [10.02, 5.01, 1.27], [3.43, 4.01, 9.18], [3.42, 1.08, 1.01], [6.53, 8.43, 2.38], [1.87, 1.94, 9.0], [3.27, 9.07, 10.66], [10.93, 8.97, 4.57], [6.99, 10.46, 8.83], [5.54, 7.44, 0.08], [9.18, 9.27, 7.19], [7.22, 7.77, 5.13], [8.48, 4.14, 4.85], [0.42, 7.71, 10.53], [9.54, 1.69, 3.47], [8.56, 9.84, 4.36], [9.32, 6.49, 4.34], [9.27, 6.92, 9.34], [5.99, 3.03, 5.22], [9.6, 10.6, 1.87], [2.08, 2.39, 6.1], [2.25, 3.29, 0.45], [6.25, 5.64, 6.16], [5.95, 4.87, 8.91], [4.03, 4.0, 6.78], [6.76, 5.65, 2.6], [4.59, 0.7, 9.32], [7.06, 7.52, 8.19], [10.06, 1.3, 8.69], [4.88, 3.12, 2.44], [0.12, 0.52, 5.75], [8.17, 1.39, 5.93], [3.64, 1.28, 3.98], [10.77, 3.39, 6.86], [10.12, 6.62, 6.78], [8.07, 8.7, 10.92], [5.87, 10.92, 0.82], [0.57, 4.77, 9.23], [5.58, 2.73, 10.8], [1.22, 10.83, 3.11], [6.67, 0.76, 3.53], [1.03, 10.8, 0.34], [4.73, 10.04, 2.99], [4.47, 5.04, 0.79], [7.45, 5.38, 0.05], [1.91, 10.35, 8.12], [6.4, 1.97, 8.03], [8.27, 1.58, 10.67], [2.64, 6.62, 9.98], [1.84, 2.85, 2.87], [6.13, 9.82, 5.99], [4.34, 7.42, 5.27], [4.24, 6.84, 8.05], [1.7, 6.97, 4.17], [1.66, 5.69, 1.53], [3.5, 4.62, 4.22], [3.31, 8.14, 2.18], [9.24, 7.47, 1.87], [8.16, 4.28, 7.64], [2.67, 9.7, 5.27], [0.67, 8.23, 2.07], [10.05, 9.82, 9.77], [4.57, 9.3, 7.77], [10.82, 2.3, 0.79]], "Sn": [[4.41, 5.75, 9.8], [10.74, 6.26, 2.7], [1.54, 1.3, 1.69], [5.54, 0.14, 7.47], [10.27, 10.79, 3.92], [1.95, 8.88, 3.66], [7.68, 2.36, 4.27], [4.89, 1.04, 2.45], [6.16, 3.8, 7.15], [6.26, 4.09, 1.25], [0.21, 6.71, 8.65], [2.93, 6.1, 5.47], [2.1, 7.58, 0.69], [9.82, 1.68, 6.85], [10.06, 8.99, 0.69], [3.04, 8.51, 8.71], [7.37, 7.13, 1.13], [7.78, 5.69, 8.94], [0.6, 0.26, 9.4], [0.51, 4.22, 0.24], [6.49, 1.05, 10.09], [5.63, 7.74, 6.75], [7.34, 5.82, 4.5], [3.91, 2.77, 5.18], [9.06, 1.63, 1.47], [8.35, 8.98, 8.94], [4.9, 9.08, 1.16]]}}, "density": {"method": "The volume that VASP's r²SCAN+rVV10 gave after the learned potential's quench.", "known_error": "It was 4% from the measured density (root mean square) in 45 oxide glasses and dense films.", "g_per_cm3": 7.03}, "thermal_conductivity": {"method": "Calculated by the harmonic theory of Allen and Feldman, in r²SCAN+rVV10 without spin, by our plane-wave PAW DFT code. That relaxed the cell's atoms again at its volume, to 0.003 eV/Å, and found its force constants by perturbation theory, at 500 eV and Γ. They were interpolated to 4×4×4 wavevectors, with the long-ranged forces of the Born charges. A mode's diffusivity sums its couplings to the others by the heat flux, and we gave that sum's delta function a Gaussian's standard deviation of 1.1 meV, which is four spacings of the lower half of the modes. The modes have Bose–Einstein statistics, and the structure is frozen at every temperature. Anharmonicity, the long free paths of sound waves, any electrons' heat and a film's interfaces are left out.", "known_error": "It usually reads low, and it failed its check on films. For about 55 bulk oxide glasses at room temperature, it gave a median 0.8 of the measured value, and 0.65 to 1.1 for eight in ten. About a quarter of those were measured as diffusivities, which we multiplied by our own heat capacities. For 19 oxide and nitride films the median was 0.8 too, but that range was 0.5 to 1.6, and it predicted the changes between one laboratory's films no better than assuming none. In–Zn and In–Ga–Zn oxides read 0.45 to 0.75, and no oxide of Hf or Zr could be checked. Other temperatures are nearly unchecked, and the cold values can be much lower still, as Si₃N₄'s was at 100 K.", "at_300_k_w_per_m_k": 0.772, "along_x_y_and_z_at_300_k_w_per_m_k": [0.725, 0.777, 0.815], "by_temperature_w_per_m_k": {"100 K": 0.407, "150 K": 0.547, "200 K": 0.647, "250 K": 0.72, "300 K": 0.772, "400 K": 0.837, "500 K": 0.874, "600 K": 0.895}}, "dielectric_response": {"method": "Perturbation theory in r²SCAN+rVV10 by our DFT code, on a shifted 2×2×2 mesh, with the ions' part from the harmonic modes at Γ. One soft mode can dominate that part in a cell.", "known_error": "These weren't themselves checked against measurements. In 356 oxide cells both constants were a median 2% above those of a method in VASP, whose static constant erred by about 25% against measured oxides. That one was 1.6 to 1.8 times too high for five of nine films with much La or Zr, and only 0.4 to 0.6 of the four highest measured constants, those of Nb₂O₅, SrTa₂O₆, LaLuO₃ and a bismuth borate.", "electronic_dielectric_constant": 4.22, "static_dielectric_constant": 15.1, "mean_born_charges_e": {"Hf": 4.85, "O": -2.14, "Sn": 4.14}}, "run_times": ["r²SCAN+rVV10 relaxation, perturbation theory with a field and Allen–Feldman sums in our DFT code (102 atoms): 634 s on 16 vCPUs (AMD EPYC)."]}